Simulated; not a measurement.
{"formula": "Pb5I2F8", "space_group": "R3m", "property": "dielectric response", "method": {"name": "r²SCAN perturbation theory for the field, and r²SCAN+rVV10 finite displacements for the vibrations, at 0 K", "program": "dft", "known_error": "In our tests of r²SCAN on salts of Pb or Bi, without spin–orbit coupling, no electronic permittivity under 10 was compared with a measurement."}, "notes": ["r²SCAN can greatly overstate the polar distortion of a salt of Pb or Bi, and the frequencies and the static permittivity may then be well off.", "The indices and the reflectance, at normal incidence, hold well below the gap and above the vibrations, and the polarisability is by Clausius and Mossotti's relation. A single permittivity is a mean over directions, and the single index and the reflectance follow from the mean electronic permittivity. The principal indices are listed lowest first, and the birefringence is their spread.", "Tensors have x along a and y in the plane of a and b, and a Born tensor is that of the atom at its site's listed position, with a row for each direction of the field. An element's sites are numbered in the structure's order.", "The listed frequencies are harmonic, at Γ and transverse, with each degenerate set given once, and a negative one is imaginary. Stability away from Γ wasn't calculated.", "The remaining notes are on the crystal's structure and ground state.", "Without spin–orbit coupling, the gap in r²SCAN+rVV10 of a halide of Tl or Pb is typically about 10% too narrow.", "With spin–orbit coupling a gap in r²SCAN+rVV10 is usually too narrow, so it needn't be nearer the real one than the gap without."], "caution": "The crystal's structure or ground state is in some doubt; see the notes after the results.", "values": {"static_permittivity": null, "electronic_permittivity": 4.42, "ionic_permittivity": null, "refractive_index": 2.1, "principal_refractive_indices": [2.09, 2.09, 2.124], "birefringence": 0.034, "reflectance_below_the_gap": 0.126, "electronic_polarisability_Å3_per_formula_unit": 37.9, "static_permittivity_tensor": null, "electronic_permittivity_tensor": [[4.37, 0, 0], [0, 4.37, 0], [0, 0, 4.51]], "born_charges_e": [{"site": "Pb1", "mean": 3.4, "tensor": [[3.04, 0, 0], [0, 3.04, 0], [0, 0, 4.12]]}, {"site": "Pb2", "mean": 3.6, "tensor": [[3.58, 0, 0], [0, 3.58, 0], [0, 0, 3.63]]}, {"site": "Pb3", "mean": 3.66, "tensor": [[3.44, 0, 0], [0, 3.44, 0], [0, 0, 4.11]]}, {"site": "Pb4", "mean": 3.58, "tensor": [[3.69, 0, 0], [0, 3.69, 0], [0, 0, 3.37]]}, {"site": "Pb5", "mean": 3.61, "tensor": [[3.62, 0, 0], [0, 3.62, 0], [0, 0, 3.59]]}, {"site": "I1", "mean": -1.51, "tensor": [[-1.37, 0, 0], [0, -1.37, 0], [0, 0, -1.78]]}, {"site": "I2", "mean": -1.54, "tensor": [[-1.43, 0, 0], [0, -1.43, 0], [0, 0, -1.75]]}, {"site": "F1", "mean": -1.98, "tensor": [[-2.0, 0, 0], [0, -2.0, 0], [0, 0, -1.94]]}, {"site": "F2", "mean": -1.87, "tensor": [[-1.94, 0, 0], [0, -1.94, 0], [0, 0, -1.74]]}, {"site": "F3", "mean": -1.92, "tensor": [[-2.07, 0, 0], [0, -2.07, 0], [0, 0, -1.61]]}, {"site": "F4", "mean": -1.86, "tensor": [[-1.98, 0, 0], [0, -1.98, 0], [0, 0, -1.63]]}, {"site": "F5", "mean": -1.81, "tensor": [[-1.74, 0, 0], [0, -1.74, 0], [0, 0, -1.94]]}, {"site": "F6", "mean": -1.81, "tensor": [[-1.88, 0, 0], [0, -1.88, 0], [0, 0, -1.69]]}, {"site": "F7", "mean": -1.78, "tensor": [[-1.85, 0, 0], [0, -1.85, 0], [0, 0, -1.66]]}, {"site": "F8", "mean": -1.77, "tensor": [[-1.11, 0, 0], [0, -1.11, 0], [0, 0, -3.1]]}], "infrared_active_frequencies_cm-1": [-32, 13, 30, 37, 43, 45, 48, 52, 64, 72, 76, 102, 120, 122, 126, 154, 159, 172, 177, 201, 212, 248, 252, 261, 306, 320, 331, 387], "permittivity_that_each_adds": null, "other_optical_frequencies_cm-1": [], "highest_polar_longitudinal_frequency_cm-1": 402}, "structure": {"cell": {"a": 4.266, "c": 56.711}, "sites": [["Pb", "3a", 0, 0, 0], ["Pb", "3a", 0, 0, 0.0868], ["Pb", "3a", 0, 0, 0.2721], ["Pb", "3a", 0, 0, 0.4694], ["Pb", "3a", 0, 0, 0.5562], ["I", "3a", 0, 0, 0.7072], ["I", "3a", 0, 0, 0.8431], ["F", "3a", 0, 0, 0.1287], ["F", "3a", 0, 0, 0.2283], ["F", "3a", 0, 0, 0.3233], ["F", "3a", 0, 0, 0.4242], ["F", "3a", 0, 0, 0.5985], ["F", "3a", 0, 0, 0.7753], ["F", "3a", 0, 0, 0.9096], ["F", "3a", 0, 0, 0.9601]], "relaxed_in": "r²SCAN+rVV10", "starting_structure": "a calculated one from the Materials Project"}, "ground_state": {"method": "r²SCAN+rVV10", "program": "dft", "energy_above_hull_meV_per_atom": 48, "magnetic_order": "none"}, "notes_on_the_results": {"notes": ["The static permittivity is too unsure to count as a result. A vibration at Γ is imaginary, at 32i cm⁻¹, so in r²SCAN+rVV10 the crystal would distort, unless zero-point motion or heat holds it. The ions' response holds only at a minimum. Moving the atoms along the vibration at 32i cm⁻¹ would lower the space group to Cm, or further, depending on how its components are combined. From the electrons and the real vibrations alone, the static permittivity would be 280 in the plane of a and b and 29.2 along c, with a mean of 197. That leaves out a polar vibration that came out imaginary or at zero, so a real crystal's value may be far higher for a field along that vibration's dipole.", "The lowest optical vibration's kinetic energy is 57% F and 39% Pb, and the highest one's 93% F.", "By site, the lowest vibration's kinetic energy is 36% F7, 22% Pb3, 15% Pb5 and 11% F2.", "The remaining notes are on the crystal's structure and ground state.", "The crystal's strongest bonds, judged by their lengths, formed layers before its relaxation, and now form a three-dimensional network."]}, "run_times": {"this_property": ["r²SCAN+rVV10 finite-difference Γ-point phonons with their ground state (15 atoms, 49 k-points): 86 s on 16 vCPUs (AMD EPYC).", "r²SCAN DFPT permittivity and Born charges with their ground state (15 atoms, 49 k-points, further k-points of its own for the field's response): 31 s on 16 vCPUs (AMD EPYC).", "Together these used 31 vCPU-minutes."]}}